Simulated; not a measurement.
{"formula": "Cs3AcTa2O8", "space_group": "P-3m1", "property": "Bader charges", "method": {"name": "r²SCAN, with Bader's analysis of the density", "program": "our DFT code", "known_error": "In our tests on over 100 crystals, our DFT code's and VASP's mean charges of an element differed by 0.01 e in the median, and by about 0.3 e at most, in perchlorates, where our DFT code's match a calculation with all the electrons."}, "notes": ["Sites are numbered by element in the order of the structure's list, and are given only where an element's atoms differ by 0.05 e or more.", "A Bader charge is not an oxidation state: in a salt it's usually smaller, and in an alloy it also counts how the atoms share the space.", "Our own script averages the atoms' charges, and gives any maximum of the density on a bond between two like atoms of a non-metal or metalloid to those atoms.", "The values leave out spin–orbit coupling.", "The remaining notes are on the crystal's structure and ground state.", "In a wide-gap oxide of Ti, V, Nb, Ta, Mo or W, the gap in r²SCAN is typically 0 to 15% below the measured edge of absorption, by our tests."], "structure": {"cell": {"a": 6.542, "c": 8.451}, "sites": [["Cs", "1a", 0, 0, 0], ["Cs", "2d", "1/3", "2/3", 0.2954], ["Ac", "1b", 0, 0, 0.5], ["Ta", "2d", "1/3", "2/3", 0.7508], ["O", "2d", "1/3", "2/3", 0.9642], ["O", "6i", 0.1777, 0.8223, 0.676]], "relaxed_in": "r²SCAN", "starting_structure": "a calculated one from the Alexandria database"}, "values": {"mean_charges_e": {"Cs": 0.86, "Ac": 2.36, "Ta": 2.75, "O": -1.31}, "charges_of_unlike_sites_e": {"O1": -1.23, "O2": -1.33}, "mean_basin_volumes_Å3": {"Cs": 36.3, "Ac": 22.3, "Ta": 12.0, "O": 19.8}}, "ground_state": {"method": "r²SCAN", "program": "our DFT code", "energy_above_hull_meV_per_atom": 25, "magnetic_order": "none"}, "run_times": {"this_property": ["Our DFT code, r²SCAN single point with Bader charges (14 atoms, 144 k-points): 21 s on 4 vCPUs (Intel Xeon)."]}}